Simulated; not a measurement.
{"formula": "In2AlAs3", "space_group": "I-4m2", "property": "point defect", "of": {"defect": "Cr on In's site"}, "method": {"name": "r²SCAN+rVV10 supercell at one k-point, searched from several starting structures in PBEsol, corrected for its size, and set against HSE06's band edges", "program": "VASP 6.6.1, with our DFT code for the band edges and the permittivity, and pydefect 0.10.1 for the correction", "known_error": "Twenty-nine levels of Ti to Cu, nearly all in tetrahedral semiconductors, were 0.2 eV from measured ones on average, but both in gaps of over 3.5 eV were 0.8 too high; formation energies were 0.5 eV off for Schottky and Frenkel pairs, nearly all in halides, and a like calculation of neutral oxygen vacancies was 0.8 eV off."}, "notes": ["Charges from +3 to −3 were calculated, in a supercell of 54 atoms whose images lie 12.6 Å apart. There, at one mean-value k-point, away from Γ, VASP relaxed 39 defect structures with PBEsol, and then, with r²SCAN+rVV10, the best at each charge that the defect held. A relaxation stops, often at its first step in the second functional, once it is predicted to gain under 4 meV more in the first or 8 meV in the second, and that gain is counted. One that runs out of steps may have up to 50 meV left. The size correction (after Kumagai and Oba) uses a static permittivity of 12.9 to 13.2 by axis.", "Where Cr has a partly filled d or f shell, its levels are less sure, since r²SCAN misplaces such a shell."], "caution": "Some of these results are doubtful; see the notes after them.", "values": {"host_band_gap_eV": 1.12, "stable_charges": [1, 0, -1], "transition_levels": [{"charges": "+1/0", "above_valence_band_eV": 0.05, "below_conduction_band_eV": 1.07}, {"charges": "0/-1", "above_valence_band_eV": 0.88, "below_conduction_band_eV": 0.24}], "formation_energy_with_fermi_level_at_valence_band_top_eV": {"+1": 1.26, "0": 1.31, "-1": 2.18, "-2": 3.81}, "formation_energy_with_fermi_level_in_mid_gap_eV": 1.31, "growth_for_these_energies": {"favours_the_defect": "most", "chemical_potentials_from_elements_at_0_K_eV": {"Cr": -0.1, "In": 0.0}, "in_equilibrium_with": ["the phases into which the crystal would decompose, in its place", "solid InAs from the Materials Project", "solid CrAs from the Materials Project"]}, "unpaired_electrons": {"+1": 2, "0": 3, "-1": 4}, "capture_of_a_carrier": {"charge_before": -1, "captures": "hole", "zero_phonon_line_eV": 0.88, "relaxation_energy_eV": 0.14, "mean_phonon_energy_meV": 22, "huang_rhys_factor": 6.2, "classical_barrier_to_nonradiative_capture_eV": 0.97, "emission_peak_if_radiative_eV": 0.74, "emission_width_at_300_K_eV": 0.21}}, "structure": {"cell": {"a": 4.196, "c": 17.837}, "sites": [["In", "4e", 0, 0, 0.3374], ["Al", "2a", 0, 0, 0], ["As", "2c", 0, 0.5, 0.25], ["As", "4f", 0, 0.5, 0.5742]], "relaxed_in": "r²SCAN+rVV10", "starting_structure": "a calculated one, made by putting other elements into a structure from the Materials Project or the Crystallography Open Database and relaxing it with the learned potential PET-OMat"}, "ground_state": {"method": "r²SCAN+rVV10", "program": "our DFT code", "energy_above_hull_meV_per_atom": 13, "magnetic_order": "none"}, "notes_on_the_results": {"notes": ["Aligned by the mean electrostatic potential, HSE06's valence-band top lies 0.17 eV below r²SCAN+rVV10's, and its conduction-band bottom 0.12 eV above r²SCAN+rVV10's, whose gap is 0.83 eV with the supercell's settings. Unless it is said below, a deep level stays put while those edges move, so its depth changes by that edge's shift.", "At a charge of +1, with two unpaired electrons and 80% of the atoms' spin on one Cr, it has 4 As at 2.44 to 2.46 Å, where In had 4 As at 2.62 Å. At a charge of 0, with three unpaired electrons and 86% of the atoms' spin on one Cr, it has 4 As at 2.46 to 2.50 Å, where In had 4 As at 2.62 Å. At a charge of −1, with four unpaired electrons and 90% of the atoms' spin on one Cr, it has 4 As at 2.50 Å, where In had 4 As at 2.62 Å.", "These energies put the crystal 13 meV per atom above its competing phases of other formulas, which is within the functional's error, so it is taken as level with them, which narrows the chemical potentials' range or fixes them.", "At a charge of −1 the defect can capture a hole from the valence-band top, which frees 0.88 eV. The atoms then move, by 2.9 amu^½ Å in mass-weighted distance, and give 0.14 eV to phonons, so the emission peaks at 0.74 eV. Of that relaxation, 0.03 eV is the correction for the cell's size, mostly for the ions' polarisation beyond it. The motion and its forces are only those within the cell. By the forces that set off that motion, the phonons' mean energy is 22 meV, and so the Huang–Rhys factor is 6.2. That makes the band 0.13 eV wide at half its height in the cold, and 0.21 eV at 300 K. The two states' parabolas cross 0.97 eV up, which is the classical barrier to capture without light. Any error in HSE06's gap passes into these energies. Stiff modes rule the phonons' mean energy, so the Huang–Rhys factor is a lower bound. This isn't the light of a transition within Cr's own d or f shells, which wasn't calculated. In our tests in GaN, this method's emission peaks were 0.15 to 0.9 eV too low.", "With the Fermi level at the valence-band top, the formation energy is 3.43 eV at a charge of +3. By these runs that charge is never stable, and in a larger cell the defect may not keep it.", "The level (+1/0) lies inside r²SCAN's own valence band, and would leave the gap if it moved with that edge to HSE06's. The level (+1/0) lies so near the valence-band top that the charge +1 may not be stable. Only the nearest neighbours are listed, so longer bonds may be left out.", "The remaining notes are on the crystal's structure and ground state.", "At its size, the gap in r²SCAN+rVV10 is typically 20 to 40% too narrow, by our tests, and can be under half the real one."]}, "run_times": {"this_property": ["Our DFT code, r²SCAN single point, 2 runs (6 atoms): 9 s (243 k-points) and 10 s (64 k-points) on 4 vCPUs (AMD EPYC).", "Our DFT code, r²SCAN single point with band energies, 2 runs (6 atoms, 144 k-points): 7 s (bands at 3 k-points) and 16 s (bands at 87 k-points) on 4 vCPUs (AMD EPYC).", "Our DFT code, HSE06 single point (6 atoms, 147 k-points): 22 s on 16 vCPUs (AMD EPYC 9R45).", "Our DFT code, r²SCAN single point with band energies (6 atoms, 147 k-points, bands at 4 k-points): 6 s on 4 vCPUs (AMD EPYC 9R45).", "Our DFT code, r²SCAN DFPT Γ-point phonons, permittivity and Born charges with their ground state (6 atoms, 144 k-points, 576-point k-mesh for the density and further k-points of its own for the field's response): 3.1 min on 4 vCPUs (Intel Xeon 6975P-C).", "pydefect, finite-size charge corrections, 43 runs: 2 to 3 s each on 4 vCPUs, summing to 1.8 min.", "Its runs, timed or not, include those on the perfect crystal, and any on an element, but not those behind its hull of competing phases."]}}